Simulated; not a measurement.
{"formula": "LiV2Br8", "space_group": "C2/m", "property": "magnetic ground state among collinear orders", "method": {"name": "r²SCAN+U+rVV10 (U = 1 eV on V)", "program": "dft", "known_error": "On oxides and halides with a U in our tests, it told rightly whether a magnet has a net moment or is an antiferromagnet in 158 of 184, missed measured ordered moments by 0.3 μB on average, and gave an order to 10 of 11 that really have none. Its competing phases and elements may have used any of our builds. Put on one zero, their energies agreed within 0.13 meV per atom in nine of ten, but about one magnetic run in fifty ended in another state."}, "notes": ["The moments are spins alone, and a site's is that within a sphere whose radius is about 0.4 of its atom's shortest bond.", "A label such as Br1 counts that element's sites, in the structure's order.", "The polarisation is averaged over about 0.1 eV."], "caution": "Some of these results are doubtful; see the notes after them.", "structure": {"cell": {"a": 13.722, "b": 7.718, "c": 6.387, "beta": 91.5}, "sites": [["Li", "2a", 0, 0, 0], ["V", "4i", 0.1716, 0, 0.6277], ["Br", "4i", 0.1679, 0, 0.2623], ["Br", "4i", 0.3302, 0, 0.7569], ["Br", "8j", 0.0851, 0.2395, 0.7554]], "relaxed_in": "r²SCAN+U+rVV10 (U = 1 eV on V)", "starting_structure": "a calculated one from the Alexandria database"}, "values": {"magnetic_order": "ferromagnetic", "kind_of_order_is_decided_in_this_method": true, "net_moment_μB_per_formula_unit": 3.0, "magnetisation_T": 0.1, "site_moments_μB": {"V": 1.48, "Br1": -0.05, "Br2": -0.06, "Br3": -0.03}, "spin_polarisation_at_fermi_level_percent": 100, "whole_band_gap_of_the_insulating_spin_eV": 3.45, "list_of_orders": [{"order": "parallel spins", "energy_meV_per_magnetic_atom": 0}, {"order": "spins opposed in none of the V–V pairs at 4.73 Å, none at 4.94 Å and all at 6.39 Å", "energy_meV_per_magnetic_atom": 6.6}, {"order": "spins opposed in none of the V–V pairs at 4.73 Å, all at 4.94 Å and none at 6.39 Å", "energy_meV_per_magnetic_atom": 9.8}, {"order": "spins opposed in half of the V–V pairs at 4.73 Å, none at 4.94 Å and none at 6.39 Å", "energy_meV_per_magnetic_atom": 15.1}, {"order": "spins opposed in all of the V–V pairs at 4.73 Å, none at 4.94 Å and all at 6.39 Å", "energy_meV_per_magnetic_atom": 31}]}, "ground_state": {"method": "r²SCAN+U+rVV10", "program": "dft", "energy_above_hull_meV_per_atom": 108}, "notes_on_the_results": {"notes": ["By their coarse meshes of k-points, the list's energies can be several meV off.", "The crystal's relaxation moved far from the starting structure.", "This is the lowest state found from 18 collinear starts. The list's distances and energies, per V, are from rougher runs with fewer k-points, on the structure relaxed from parallel spins. With the two compared states relaxed and with the full k-points, the best other state lies 6.5 meV per V higher. The list leaves out further states, from +15.3 up.", "The electrons with a U may settle in several states, and this is the lowest that a search found in this cell.", "The ground state's Fermi level lies about 0.3 eV below a gap of about 1.1 eV, with 1 hole between them for every 11 atoms. It is a half-metal, with its gap in the minority spin.", "The crystal comes out as a metal with its U, which suits insulators: a U favours moments, and an order of charges or orbitals that would open a gap can be missed."]}}